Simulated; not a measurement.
{"formula": "BaNi2", "space_group": "P2_1/m", "property": "plasma frequency and Fermi velocity", "method": {"name": "r²SCAN+rVV10", "program": "The DFT code and BoltzTraP2 26.3.1", "known_error": "In our tests on 28 metals, its plasma frequencies missed the measured ones by 13% in the median and were mostly too high, most of all in the magnets Fe and FeSn, at 1.7 and 2.6 times the measured."}, "notes": ["BoltzTraP2 interpolated the bands from 901 irreducible k-points. The sums over the Fermi surface are at 300 K, without spin–orbit coupling. The plasma frequency is Drude's, unscreened. All electrons are taken to have one mean free path λ, which isn't calculated. Correlations that make electrons heavier are left out.", "These are the figures of the magnetic order that is given, and can change much with that order.", "The remaining notes are on the crystal's structure and ground state.", "r²SCAN+rVV10 can give a metal moments that are too large, or that the real one lacks, and can choose the wrong order."], "caution": "The crystal's structure or ground state is in some doubt; see the notes after the results.", "structure": {"cell": {"a": 4.57, "b": 4.069, "c": 8.897, "beta": 90.74}, "sites": [["Ba", "2e", 0.2399, 0.25, 0.2727], ["Ni", "2e", 0.1227, 0.25, 0.9537], ["Ni", "2e", 0.6277, 0.25, -0.0004]], "relaxed_in": "r²SCAN+rVV10", "starting_structure": "a calculated one from the Alexandria database"}, "values": {"plasma_frequency_eV": 2.47, "rms_fermi_velocity_1e5_m_per_s": 2.76, "resistivity_times_mean_free_path_1e-16_ohm_m2": 25.4, "lowest_plasma_frequency_eV": 1.52, "highest_plasma_frequency_eV": 2.87, "resistivity_times_mean_free_path_along_best_axis_1e-16_ohm_m2": 18.5, "resistivity_times_mean_free_path_along_worst_axis_1e-16_ohm_m2": 71.0, "spin_polarisation_of_current_percent": 39}, "ground_state": {"method": "r²SCAN+rVV10", "program": "dft", "energy_above_hull_meV_per_atom": 86, "magnetic_order": "ferromagnetic"}, "notes_on_the_results": {"notes": ["The plasma frequency is 2.87 eV along a, 2.78 along b and 1.52 along c, with a root mean square of 2.47.", "The resistivity times λ is 18.5 × 10⁻¹⁶ Ω m² along b, 20.0 along a and 71.0 along c, with a harmonic mean of 25.4.", "The mean plasma frequency is 2.05 eV for the majority spin and 1.37 eV for the minority spin, which add in squares. In these sums the two spins have 0.36 and 0.48 states per eV and atom, with root-mean-square velocities of 3.50 and 2.03 × 10⁵ m/s. With one relaxation time, the current's spin polarisation is 39%, in favour of the majority spin.", "The remaining notes are on the crystal's structure and ground state.", "Learned potentials relaxed some other structures of this formula and put them higher, and DFT didn't calculate them, so one may still be lower."]}, "run_times": {"this_property": ["r²SCAN+rVV10 single point with band energies, 6 runs (6 atoms, 512 k-points, spin-polarised): from 22 s (bands at 350 k-points) to 32 s (bands at 320 k-points) on 16 vCPUs (AMD EPYC), summing to 2.6 min.", "BoltzTraP2, band interpolation and Boltzmann transport, 3 runs (6 atoms, 14 bands): from 6 s (128 irreducible k-points) to 11 s (901 irreducible k-points) on 4 vCPUs (AMD EPYC), summing to 23 s.", "Together these used 43 vCPU-minutes."]}}